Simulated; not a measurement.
{"formula": "IrVTe4", "space_group": "Pmn2_1", "property": "relaxed structure and formation energy", "method": {"name": "r²SCAN+rVV10", "program": "dft", "known_error": "On layered crystals in our tests, it missed measured formation enthalpies by 0.08 eV per atom and volumes by 1.9% on average. Its competing phases and elements may have used any of our builds. Put on one zero, their energies agreed within 0.13 meV per atom in nine of ten, but about one magnetic run in fifty ended in another state."}, "notes": ["A learned potential took the relaxation's first steps, and DFT finished it. No distortion of lower symmetry was looked for, except any that an order of spins or orbitals brings, so the crystal may be unstable against one.", "The values with spin–orbit coupling rest on a further run, with no atom moved and the spins started along c. All the others leave it out.", "The hull is built from a list of measured and predicted phases of these elements, in the same method. Most of those were relaxed by a learned potential and then loosely by DFT, which in a few left the potential's cell as it was.", "In our tests the cohesive energies of 22 transition metals missed by 0.4 eV per atom on average, and a compound carries its elements' errors in proportion.", "The states at the Fermi level are averaged over about 0.1 eV.", "A label such as Ir1 counts that element's sites, in the structure's order.", "The formation energy is relative to fcc Ir, bcc V and trigonal Te.", "Our list of phases has no other structure of this formula, so none was compared.", "r²SCAN+rVV10 can give a metal moments that are too large, or that the real one lacks, and can choose the wrong order."], "caution": "Some of these results are doubtful; see the notes after them.", "structure": {"cell": {"a": 3.832, "b": 12.487, "c": 12.792}, "sites": [["Ir", "2a", 0, 0.0357, 0], ["Ir", "2a", 0, 0.2507, 0.4951], ["V", "2a", 0, 0.5494, 0.0062], ["V", "2a", 0, 0.7627, 0.493], ["Te", "2a", 0, 0.0622, 0.3939], ["Te", "2a", 0, 0.1876, 0.8555], ["Te", "2a", 0, 0.3493, 0.1063], ["Te", "2a", 0, 0.3996, 0.6434], ["Te", "2a", 0, 0.5622, 0.3957], ["Te", "2a", 0, 0.6889, 0.8592], ["Te", "2a", 0, 0.8476, 0.1007], ["Te", "2a", 0, 0.906, 0.6362]], "relaxed_in": "r²SCAN+rVV10", "before_relaxation": {"source": "a guess, made by putting other elements into another crystal's structure, and relaxing or resizing it with learned potentials", "space_group": "Pmn2_1", "cell": {"a": 3.78, "b": 12.486, "c": 13.873}, "sites": [["Ir", "2a", 0, 0.0337, 0], ["Ir", "2a", 0, 0.254, 0.4943], ["V", "2a", 0, 0.546, 0.0037], ["V", "2a", 0, 0.7659, 0.4909], ["Te", "2a", 0, 0.066, 0.3994], ["Te", "2a", 0, 0.1811, 0.862], ["Te", "2a", 0, 0.3468, 0.0962], ["Te", "2a", 0, 0.4007, 0.6331], ["Te", "2a", 0, 0.5666, 0.3993], ["Te", "2a", 0, 0.685, 0.8682], ["Te", "2a", 0, 0.8458, 0.0949], ["Te", "2a", 0, 0.9051, 0.6257]]}}, "values": {"formation_energy_eV_per_atom": -0.395, "energy_above_hull_meV_per_atom": 49, "cohesive_energy_eV_per_atom": 4.15, "band_gap_eV": 0.0, "states_at_fermi_level_per_eV_per_atom": 0.3, "unenhanced_sommerfeld_coefficient_mJ_per_K2_per_mol_of_atoms": 0.7, "density_g_per_cm3": 8.18, "volume_Å3_per_atom": 25.5, "magnetic_order": "antiferromagnetic", "kind_of_order_is_decided_in_this_method": false, "net_moment_μB_per_formula_unit": 0.0, "formation_energy_with_spin_orbit_eV_per_atom": -0.386, "band_gap_with_spin_orbit_eV": 0.0, "states_at_fermi_level_with_spin_orbit_per_eV_per_atom": 0.34, "dimensions_of_bonding": 2, "is_polar": true, "nearest_neighbours_Å": {"V–Te": 2.56, "Ir–Te": 2.65}, "neighbours": {"Ir1 and Ir2": "6 Te at 2.65 to 2.70 Å and 2 V at 3.15 to 3.17 Å [IrTe₆ octahedron, angles 81 to 105°]", "V1 and V2": "6 Te at 2.56 to 2.81 Å and 2 Ir at 3.15 to 3.17 Å [VTe₆ octahedron, angles 77 to 109°]", "Te1 and Te7": "3 Ir at 2.65 to 2.69 Å", "Te2 and Te4": "1 Ir at 2.65 to 2.66 Å and 2 V at 2.67 to 2.68 Å", "Te3 and Te5": "3 V at 2.76 to 2.81 Å", "Te6 and Te8": "1 V at 2.56 Å and 2 Ir at 2.69 to 2.70 Å"}, "shortest_distances_of_other_pairs_Å": {"Ir–Ir": 3.83, "V–V": 3.83}, "lowest_mixture_of_other_formulas": [{"formula": "IrTe2", "space_group": "C2/m", "share_of_atoms": 0.5, "formation_energy_eV_per_atom": -0.341, "structure_is_from": "the Materials Project"}, {"formula": "VTe2", "space_group": "Pa-3", "share_of_atoms": 0.5, "formation_energy_eV_per_atom": -0.547, "structure_is_by_analogy": true}], "energy_above_that_mixture_meV_per_atom": 49}, "notes_on_the_results": {"notes": ["Through its 6 Te, each Ir shares edges with 4 Ir and 2 V. Through its 6 Te, each V shares edges with 2 Ir and 4 V.", "The strongest bonds, judged by their lengths, form layers, and the shortest contact between those is Te–Te at 3.78 Å.", "The magnetic order is undecided, since the lowest states are too close to rank with confidence."]}, "run_times": {"relaxation_and_ground_state": ["The learned potential PET-OMat, first guess at the structure, which DFT may not use (24 atoms): 12 s on 4 vCPUs (AMD EPYC).", "r²SCAN+rVV10 single point, 25 runs: from 23 s (24 atoms, 81 k-points, spin-polarised, light settings) to 3.5 min (48 atoms, 36 k-points, spin-polarised, light settings) on 16 vCPUs, summing to 31 min.", "r²SCAN+rVV10 relaxation, 5 runs (spin-polarised): from 2.1 min (24 atoms, 90 k-points, 5 steps) to 4.8 min (48 atoms, 72 k-points, 4 steps) on 16 vCPUs (Intel Xeon), summing to 17 min.", "r²SCAN+rVV10 single point with band energies (48 atoms, 72 k-points, bands at 60 k-points, spin-polarised): 4.2 min on 16 vCPUs (AMD EPYC).", "r²SCAN+rVV10 single point with density of states (48 atoms, 24 k-points, 192-point k-mesh for the density of states, spin-polarised): 4.3 min on 16 vCPUs (Intel Xeon).", "r²SCAN+rVV10+SOC single point with density of states (48 atoms, 24 k-points, 192-point k-mesh for the density of states): 20 min on 16 vCPUs (Intel Xeon).", "Together these used 20 vCPU-hours."]}}